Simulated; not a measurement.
{"material": "Tl(0001) on Sc₂Si₂O₇(110) (thortveitite structure)", "family": "metal films on oxides and halides", "design": {"metal": "Tl(0001)", "substrate": "Sc2Si2O7(110)"}, "interface": "Tl(0001) on Sc₂Si₂O₇(110) (thortveitite structure)", "metal_structure": "hcp", "model": "A clean film on a clean face, at 0 K. It is strained to a common cell with at least six of its atoms to a layer, and never to a smaller one or a multiple of that, even where the two lattices match, so it usually meets the face at many different sites. The work of adhesion is the work to part them, or twice the metal's surface energy if that is less. The contact angle follows from it by the Young–Dupré equation.", "method": "r²SCAN+rVV10 with PAW at 450 eV, in the DFT code. The learned potential PET-MAD searched for the face's reconstruction and the film's placing, and DFT relaxed the lowest that it found, with the ceramic's lower half held and the film's outer layers rigid. There is no dipole correction. Each material's crystal and surface energy, and an insulator's band edges, were calculated once beforehand, and aren't among this design's timed runs.", "check_against_measurements": {"summary": "The work of adhesion was compared with published wetting, mostly read at second hand (Harding 1970, Ogino 1973, Li 1992, Gladkikh 2015, and others). Nearly all is of liquid drops, whose works were divided by 0.78, the median ratio of the liquids' measured tensions to the calculated surface energies. On 46 pairs, changes were 0.73 J/m² off, against 0.84 for predicting none, but changes of substrate alone were no better than predicting none, and Fe, Co and Ni on silica came out about 1 J/m² too low. So the least change is supported only for a change of metal. A single contact angle, fitted to all pairs, does better, at 0.60. Pairs that reacted in the laboratory were left out, though some are allowed here, such as Ti on MgO. The angle was not scored, and the height and the barrier are unchecked. Three pairs that were found later, on Y₂O₃ and BaTiO₃, were missed by 0.4 to 0.6 J/m², and leave those figures nearly as they are. Only 16 of the listed crystals were compared, so the rest are unchecked, as are films of Sb, Bi and compounds.", "properties": {"work of adhesion": {"bar": "missed, with an error in a change of 0.73 J/m² where at most 0.45 was allowed, and 73% of signs right where 80% were needed", "least_change_taken_as_resolved": "0.8 J/m²"}}, "failed": {"a work of adhesion's change between two substrates": "an error in a change of 0.68 J/m², against a bar of 0.45 and 0.60 for predicting no change"}}, "work_of_adhesion_J_per_m2": 0.38, "work_to_part_J_per_m2": 0.38, "work_to_part_before_sides_relax_J_per_m2": 0.4, "work_to_part_by_PET_MAD_J_per_m2": 0.25, "given_back_as_sides_relax_J_per_m2": {"film": 0.0, "ceramic": 0.01}, "contact_angle_degrees": 101, "metal_surface_energy_J_per_m2": 0.47, "ceramic_surface_energy_mean_of_both_faces_J_per_m2": 1.24, "first_layer_above_highest_ceramic_atom_angstrom": 2.7, "first_layer_to_nearest_ceramic_atom": {"Tl–O": {"least_angstrom": 2.86, "mean_angstrom": 3.17, "film_atoms": 9, "film_atoms_near_the_least": 6, "near_means_within_angstrom": 0.35}, "Tl–Sc": {"least_angstrom": 3.43, "mean_angstrom": 3.89, "film_atoms": 9, "film_atoms_near_the_least": 4, "near_means_within_angstrom": 0.35}, "Tl–Si": {"least_angstrom": 3.64, "mean_angstrom": 4.12, "film_atoms": 9, "film_atoms_near_the_least": 3, "near_means_within_angstrom": 0.35}}, "in_the_top_angstrom_of_a_cell_of_the_bare_face": "2 O, 1 Sc and 1 Si", "area_angstrom2": 99.0, "film_principal_strains": [0.0509, -0.0069], "angle_as_laid_between_film_shortest_in_plane_bond_and_face_shortest_repeat_degrees": 19.7, "k_mesh": [3, 3, 1], "electron_barrier_with_HSE06_edges_eV": 1.54, "ceramic_HSE06_gap_on_its_mesh_eV": 6.42, "barrier_range_over_the_middle_atoms_eV": 0.24, "barrier_definition": "The bulk's HSE06 conduction edge, lined up on the electrostatic potential at the slab's middle atoms, less the slab's r²SCAN+rVV10 Fermi level. The range is the span of those atoms' line-ups. That span is between single sites of a thin, relaxed slab, and isn't the mean's error. In 173 test designs the innermost atoms alone moved the mean by at most about 0.25 eV.", "bulk_HSE06_and_r2SCAN_edges_seconds_on_16_CPUs": 15, "crystals": ["Sc₂Si₂O₇ is indexed in C2/m, with a = 6.503 Å, b = 8.477 Å, c = 4.677 Å, β = 102.8°, as DFT relaxed it. It started from the Crystallography Open Database's entry 1528085, which PET-MAD relaxed first."], "structure_relaxed_by_PET_MAD": {"cell_angstrom": [[9.353, 0.0, 0.0], [-1.436, 10.587, 0.0], [0.0, 0.0, 31.342]], "elements": ["O", "O", "O", "O", "O", "O", "O", "O", "Sc", "Sc", "Sc", "Sc", "Si", "Si", "Si", "Si", "O", "O", "O", "O", "O", "O", "O", "O", "O", "O", "O", "O", "Si", "Si", "Si", "Si", "Sc", "Sc", "Sc", "Sc", "O", "O", "O", "O", "O", "O", "O", "O", "O", "O", "O", "O", "O", "O", "O", "O", "Sc", "Sc", "Sc", "Sc", "Si", "Si", "Si", "Si", "O", "O", "O", "O", "O", "O", "O", "O", "O", "O", "O", "O", "Si", "Si", "Si", "Si", "Sc", "Sc", "Sc", "Sc", "O", "O", "O", "O", "O", "O", "O", "O", "Tl", "Tl", "Tl", "Tl", "Tl", "Tl", "Tl", "Tl", "Tl", "Tl", "Tl", "Tl", "Tl", "Tl", "Tl", "Tl", "Tl", "Tl", "Tl", "Tl", "Tl", "Tl", "Tl", "Tl", "Tl", "Tl", "Tl", "Tl", "Tl", "Tl", "Tl", "Tl", "Tl", "Tl", "Tl", "Tl"], "positions_angstrom": [[1.782, 2.841, 5.71], [1.063, 8.134, 5.71], [6.458, 2.841, 5.71], [5.74, 8.134, 5.71], [4.765, 0.569, 5.5], [4.047, 5.862, 5.5], [0.089, 0.569, 5.5], [-0.63, 5.862, 5.5], [2.635, 4.608, 6.15], [1.917, 9.902, 6.15], [7.312, 4.608, 6.15], [6.594, 9.902, 6.15], [1.006, 1.584, 6.372], [0.288, 6.877, 6.372], [5.682, 1.584, 6.372], [4.964, 6.877, 6.372], [2.092, 0.571, 7.137], [1.374, 5.864, 7.137], [6.769, 0.571, 7.137], [6.051, 5.864, 7.137], [0.073, 2.179, 7.575], [-0.645, 7.473, 7.575], [4.749, 2.179, 7.575], [4.031, 7.473, 7.575], [3.24, 4.307, 8.031], [2.522, 9.6, 8.031], [7.917, 4.307, 8.031], [7.199, 9.6, 8.031], [4.132, 3.122, 8.72], [3.414, 8.415, 8.72], [8.808, 3.122, 8.72], [8.09, 8.415, 8.72], [2.526, 0.227, 9.165], [1.808, 5.521, 9.165], [7.203, 0.227, 9.165], [6.485, 5.521, 9.165], [0.653, 3.803, 9.593], [-0.065, 9.096, 9.593], [5.33, 3.803, 9.593], [4.612, 9.096, 9.593], [3.183, 2.132, 9.595], [2.465, 7.425, 9.595], [7.86, 2.132, 9.595], [7.142, 7.425, 9.595], [1.128, 0.985, 10.609], [0.412, 6.277, 10.622], [5.809, 0.985, 10.619], [5.09, 6.277, 10.613], [2.898, 4.667, 10.786], [2.178, 9.965, 10.787], [7.573, 4.668, 10.786], [6.853, 9.96, 10.782], [1.798, 2.892, 11.072], [1.084, 8.186, 11.066], [6.477, 2.894, 11.074], [5.756, 8.186, 11.073], [-0.506, 5.313, 11.557], [-1.226, 10.612, 11.546], [4.174, 5.315, 11.551], [3.453, 10.61, 11.555], [0.376, 4.121, 12.253], [-0.342, 9.423, 12.245], [5.058, 4.129, 12.256], [4.332, 9.416, 12.253], [4.362, 0.998, 12.729], [3.646, 6.295, 12.719], [9.034, 0.999, 12.717], [8.313, 6.274, 12.738], [2.274, 2.554, 13.132], [1.559, 7.851, 13.119], [6.961, 2.567, 13.136], [6.238, 7.852, 13.134], [3.377, 1.572, 13.891], [2.652, 6.857, 13.877], [8.051, 1.563, 13.887], [7.334, 6.864, 13.896], [1.025, 3.825, 14.11], [0.313, 9.123, 14.093], [5.705, 3.824, 14.114], [4.981, 9.116, 14.113], [8.963, 2.549, 14.812], [8.239, 7.876, 14.798], [4.271, 2.581, 14.806], [3.542, 7.858, 14.807], [2.627, 0.297, 14.572], [1.899, 5.587, 14.551], [7.29, 0.291, 14.546], [6.566, 5.603, 14.582], [8.246, 12.034, 17.442], [11.102, 14.345, 17.568], [8.723, 8.414, 17.661], [11.52, 10.831, 17.518], [5.001, 13.197, 17.67], [9.287, 4.974, 17.684], [12.112, 7.338, 17.536], [5.522, 9.735, 17.645], [6.008, 6.107, 17.504], [6.442, 11.332, 20.385], [9.211, 13.648, 20.376], [6.874, 7.788, 20.401], [9.734, 10.15, 20.398], [12.487, 12.498, 20.384], [7.375, 4.273, 20.401], [10.185, 6.605, 20.423], [12.991, 8.971, 20.396], [13.449, 5.426, 20.382], [8.38, 11.885, 23.084], [11.179, 14.238, 23.084], [8.859, 8.356, 23.084], [11.658, 10.709, 23.084], [5.103, 13.062, 23.084], [9.338, 4.827, 23.084], [12.136, 7.18, 23.084], [5.582, 9.533, 23.084], [6.06, 6.004, 23.084], [6.355, 11.493, 25.842], [9.154, 13.846, 25.842], [6.834, 7.964, 25.842], [9.632, 10.317, 25.842], [12.431, 12.67, 25.842], [7.313, 4.435, 25.842], [10.111, 6.788, 25.842], [12.91, 9.141, 25.842], [13.388, 5.612, 25.842]]}, "structure_relaxed_by_DFT": {"cell_angstrom": [[9.353, 0.0, 0.0], [-1.436, 10.587, 0.0], [0.0, 0.0, 31.342]], "elements": ["O", "O", "O", "O", "O", "O", "O", "O", "Sc", "Sc", "Sc", "Sc", "Si", "Si", "Si", "Si", "O", "O", "O", "O", "O", "O", "O", "O", "O", "O", "O", "O", "Si", "Si", "Si", "Si", "Sc", "Sc", "Sc", "Sc", "O", "O", "O", "O", "O", "O", "O", "O", "O", "O", "O", "O", "O", "O", "O", "O", "Sc", "Sc", "Sc", "Sc", "Si", "Si", "Si", "Si", "O", "O", "O", "O", "O", "O", "O", "O", "O", "O", "O", "O", "Si", "Si", "Si", "Si", "Sc", "Sc", "Sc", "Sc", "O", "O", "O", "O", "O", "O", "O", "O", "Tl", "Tl", "Tl", "Tl", "Tl", "Tl", "Tl", "Tl", "Tl", "Tl", "Tl", "Tl", "Tl", "Tl", "Tl", "Tl", "Tl", "Tl", "Tl", "Tl", "Tl", "Tl", "Tl", "Tl", "Tl", "Tl", "Tl", "Tl", "Tl", "Tl", "Tl", "Tl", "Tl", "Tl", "Tl", "Tl"], "positions_angstrom": [[1.782, 2.841, 5.71], [1.063, 8.134, 5.71], [6.458, 2.841, 5.71], [5.74, 8.134, 5.71], [4.765, 0.569, 5.5], [4.047, 5.862, 5.5], [0.089, 0.569, 5.5], [-0.63, 5.862, 5.5], [2.635, 4.608, 6.15], [1.917, 9.902, 6.15], [7.312, 4.608, 6.15], [6.594, 9.902, 6.15], [1.006, 1.584, 6.372], [0.288, 6.877, 6.372], [5.682, 1.584, 6.372], [4.964, 6.877, 6.372], [2.092, 0.571, 7.137], [1.374, 5.864, 7.137], [6.769, 0.571, 7.137], [6.051, 5.864, 7.137], [0.073, 2.179, 7.575], [-0.645, 7.473, 7.575], [4.749, 2.179, 7.575], [4.031, 7.473, 7.575], [3.24, 4.307, 8.031], [2.522, 9.6, 8.031], [7.917, 4.307, 8.031], [7.199, 9.6, 8.031], [4.132, 3.122, 8.72], [3.414, 8.415, 8.72], [8.808, 3.122, 8.72], [8.09, 8.415, 8.72], [2.526, 0.227, 9.165], [1.808, 5.521, 9.165], [7.203, 0.227, 9.165], [6.485, 5.521, 9.165], [0.653, 3.803, 9.593], [-0.065, 9.096, 9.593], [5.33, 3.803, 9.593], [4.612, 9.096, 9.593], [3.183, 2.132, 9.595], [2.465, 7.425, 9.595], [7.86, 2.132, 9.595], [7.142, 7.425, 9.595], [1.13, 0.985, 10.56], [0.412, 6.279, 10.569], [5.809, 0.986, 10.572], [5.092, 6.276, 10.564], [2.903, 4.661, 10.756], [2.185, 9.957, 10.756], [7.58, 4.66, 10.752], [6.859, 9.954, 10.754], [1.783, 2.898, 11.095], [1.068, 8.193, 11.091], [6.462, 2.9, 11.097], [5.739, 8.192, 11.097], [-0.508, 5.329, 11.528], [-1.228, 10.627, 11.523], [4.172, 5.329, 11.526], [3.452, 10.623, 11.532], [0.381, 4.164, 12.247], [-0.338, 9.461, 12.244], [5.059, 4.165, 12.252], [4.338, 9.456, 12.251], [4.34, 1.075, 12.638], [3.629, 6.382, 12.622], [9.021, 1.088, 12.623], [8.295, 6.362, 12.637], [2.254, 2.588, 13.106], [1.538, 7.882, 13.102], [6.945, 2.598, 13.11], [6.214, 7.88, 13.108], [3.373, 1.604, 13.84], [2.662, 6.896, 13.828], [8.063, 1.605, 13.838], [7.334, 6.895, 13.84], [1.033, 3.863, 14.138], [0.313, 9.149, 14.127], [5.712, 3.846, 14.145], [4.998, 9.15, 14.146], [8.961, 2.592, 14.755], [8.227, 7.899, 14.742], [4.26, 2.605, 14.752], [3.542, 7.896, 14.75], [2.638, 0.327, 14.505], [1.938, 5.617, 14.491], [7.325, 0.325, 14.483], [6.594, 5.622, 14.506], [8.4, 11.939, 17.412], [11.172, 14.282, 17.426], [8.868, 8.408, 17.57], [11.682, 10.767, 17.426], [5.118, 13.122, 17.436], [9.316, 4.943, 17.488], [12.16, 7.265, 17.444], [5.649, 9.614, 17.48], [6.052, 6.047, 17.424], [6.376, 11.383, 20.093], [9.174, 13.752, 20.113], [6.861, 7.864, 20.12], [9.709, 10.249, 20.151], [12.478, 12.603, 20.088], [7.335, 4.315, 20.121], [10.146, 6.66, 20.15], [12.96, 9.05, 20.117], [13.417, 5.496, 20.121], [8.343, 11.885, 22.661], [11.142, 14.238, 22.661], [8.822, 8.356, 22.661], [11.62, 10.709, 22.661], [5.066, 13.062, 22.661], [9.301, 4.828, 22.661], [12.099, 7.18, 22.661], [5.545, 9.533, 22.661], [6.023, 6.004, 22.661], [6.318, 11.493, 25.419], [9.116, 13.846, 25.419], [6.797, 7.964, 25.419], [9.595, 10.317, 25.419], [12.394, 12.67, 25.419], [7.275, 4.435, 25.419], [10.074, 6.788, 25.419], [12.872, 9.141, 25.419], [13.351, 5.612, 25.419]]}, "run_times": ["search of a film's placings with PET-MAD (124 atoms): 62 s on 16 vCPUs (Intel Xeon).", "r²SCAN+rVV10 relaxation of a slab, 5 runs (36 to 124 atoms): 39 to 347 s each on 16 vCPUs (AMD EPYC, Intel Xeon).", "r²SCAN+rVV10 levels of a slab (124 atoms): 96 s on 16 vCPUs (Intel Xeon)."]}